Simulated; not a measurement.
{"formula": "V3Se4", "space_group": "C2/m", "property": "dilute substitutional solute", "of": {"solute": "Al"}, "method": {"name": "r²SCAN supercell, relaxed in a fixed cell and corrected for its strain", "program": "dft", "known_error": "In pure non-magnetic metals, plain r²SCAN missed 22 measured heats of solution by 0.13 eV on average and up to 0.5, 32 changes of volume by 0.6 Å³ and up to 3.8, with transition metals' the worst, and 18 bindings with a vacancy by 0.07 eV and up to 0.2, and all three heats at saturation were 0.3 to 0.7 eV too high; no compound was checked; no magnet was checked in this functional."}, "notes": ["One atom of Al took the place of one of V or Se in an antiferromagnetic supercell of 56 atoms that repeats every 9.7 Å, and the atoms were relaxed in the fixed cell. Each of four unlike sites was calculated.", "An element's sites are numbered in the order in which the structure lists them.", "The remaining notes are on the crystal's structure and ground state.", "r²SCAN can give a metal moments that are too large, or that the real one lacks, and can choose the wrong order.", "r²SCAN's large moments on V made several metals' volumes over 5% too large in our tests."], "caution": "Some of these results are doubtful; see the notes after them.", "structure": {"cell": {"a": 13.303, "b": 3.601, "c": 6.352, "beta": 116.88}, "sites": [["V", "2a", 0, 0, 0], ["V", "4i", 0.2571, 0, 0.2914], ["Se", "4i", 0.1146, 0, 0.4479], ["Se", "4i", 0.3647, 0, 0.0257]], "relaxed_in": "r²SCAN", "starting_structure": "a measured one from the Crystallography Open Database"}, "values": {"replaces": "V", "site": ["V", "4i", 0.2571, 0, 0.2914], "heat_of_solution_from_its_element_eV": -1.55, "chemical_potential_of_the_replaced_atom_for_that_heat_from_its_element_eV": -1.92, "heat_of_solution_at_saturation_eV": 0.28, "change_of_volume_Å3_per_solute_atom": 3.5}, "ground_state": {"method": "r²SCAN", "program": "dft", "energy_above_hull_meV_per_atom": 0, "magnetic_order": "antiferromagnetic"}, "notes_on_the_results": {"notes": ["Its heat of solution on V2 is −1.55 eV, counted from fcc Al (space group Fm-3m), so dissolving it gives off heat. That is for the growth of the host that favours the solute most, with a chemical potential, counted from the element at 0 K, of −1.92 eV for V, in equilibrium with solid V₅Se₈ from the Materials Project. The heat would be −1.37 eV on V1, 2.07 eV on Se1 and 2.36 eV on Se2, in the growth that favours each. So those differences needn't be site preferences. The Al prefers the site of V2 to that of Se1 by 4.20 eV where the host is grown poorest in V, and the site of V2 to that of Se1 by 2.84 eV where it is poorest in Se. At saturation the heat on V2 is 0.28 eV, with chemical potentials, counted from the elements at 0 K, of −1.05 eV for Al and −1.14 eV for V, in equilibrium with solid VSe from the Materials Project and solid Al₂Se₃ from the Materials Project. The higher the heat at saturation, the less dissolves.", "With the Al on V2, relaxing moves the nearest atoms: 6 Se by between 0.12 Å inwards and 0.02 Å outwards. The Al ends 0.11 Å off the site, and as nearest neighbours has 6 Se at 2.45 to 2.67 Å. By the cell's stress and the host's bulk modulus, each atom of Al would swell the crystal by 3.5 Å³, or 18% of a mean atom's volume. The Al itself has next to no moment. The cell has a net moment of 1.95 μB.", "On V1 the Al would change the volume by +1.7 Å³, and has 6 Se at 2.54 to 2.58 Å. On Se1 it would change the volume by −1.7 Å³, ends 0.60 Å off the site, and has 1 Se at 2.59 Å and 4 V at 2.72 to 2.95 Å. On Se2 it would change the volume by +6.0 Å³, ends 1.59 Å off the site, and has 4 Se at 2.57 to 2.90 Å and 3 V at 2.78 to 2.90 Å.", "No site between the atoms was calculated. Each cell was relaxed again after the Al had been pushed 0.3 Å off its place, so that no symmetry could hold it. That gained no more than 0.02 eV. A lower form may still have been missed. Zero-point motion and the entropy of vibrations are left out.", "Only the neutral solute was calculated. The host's bands only touch or overlap slightly, so the real crystal may have a gap, and a charged solute may then cost less.", "The remaining notes are on the crystal's structure and ground state.", "Its volume ends 6% larger than in the measured structure from which it began, which is beyond the usual error.", "In its magnetic order, a distortion strains the crystal by up to 1.1% and shifts atoms by up to 0.04 Å, which is averaged out in the structure that is given.", "The ground state's bands, in r²SCAN, touch or overlap only slightly, and that functional can close a real gap."]}, "run_times": {"this_property": ["Choice of a supercell: 2 s on 16 vCPUs (Intel Xeon).", "r²SCAN single point (14 atoms, 600 k-points, spin-polarised): 47 s on 16 vCPUs (AMD EPYC).", "r²SCAN single point, 6 runs (spin-polarised): from 50 s (14 atoms, 600 k-points) to 10 min (56 atoms, 150 k-points) on 16 vCPUs (AMD EPYC), summing to 37 min.", "r²SCAN relaxation in a fixed cell, 12 runs (56 atoms, 18 k-points, spin-polarised): from 72 s (4 steps) to 8.2 min (14 steps) on 16 vCPUs, summing to 39 min.", "Together these used 20 vCPU-hours.", "Its runs, timed or not, include those on the perfect crystal, but not any shared ones behind its elements' energies and its competing phases."]}}